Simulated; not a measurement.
{"formula": "CoF2", "space_group": "Pbcn", "property": "altermagnetism and spin splitting", "method": {"name": "r²SCAN+U (U = 2.3 eV on Co)", "program": "dft", "known_error": "Its classing of a given order agreed with a second analysis for all 137 antiferromagnets in our tests, and r²SCAN overstated the largest splitting by 40% in the one metal that we set against photoemission (Yang et al., arXiv:2405.12575)."}, "notes": ["The remaining notes are on the crystal's structure and ground state.", "In our tests on five chlorides and bromides, the gap in r²SCAN with a U was up to 1.5 eV too narrow. We have tested no fluoride, whose gap may be several eV too narrow.", "r²SCAN+U can choose the wrong magnetic order, or give one to a crystal that really has none."], "caution": "The crystal's structure or ground state is in some doubt; see the notes after the results.", "values": {"is_altermagnet": true, "largest_spin_moment_within_a_sphere_μB": 2.64, "wave_type": "d", "mean_splitting_in_the_top_1_eV_of_filled_states_eV": 0.021, "mean_splitting_in_the_bottom_1_eV_of_empty_states_eV": 0.01, "largest_splitting_in_those_filled_states_eV": 0.129, "is_clearly_below_other_sorts_of_order": true, "best_other_order_less_best_altermagnet_meV_per_magnetic_atom": 3.8}, "measured": ["Measured on CoF2 (rutile, P42/mnm): ordered moment 2.57 μB (powder, for Co, neutron diffraction).", "Measured on CoF2 (P42/mnm): ordered moment 2.57 μB (for Co, at a low temperature)."], "structure": {"cell": {"a": 4.527, "b": 5.775, "c": 5.301}, "sites": [["Co", "4c", 0, 0.1446, 0.25], ["F", "8d", 0.2316, 0.1199, 0.5829]], "relaxed_in": "r²SCAN+U (U = 2.3 eV on Co)", "starting_structure": "a calculated one from the Alexandria database"}, "ground_state": {"method": "r²SCAN+U", "program": "dft", "energy_above_hull_meV_per_atom": 14, "magnetic_order": "antiferromagnetic"}, "notes_on_the_results": {"notes": ["In the calculated order, spins are parallel out to 3.13 Å, and opposed in all of the Co–Co pairs at 3.67 Å and in all at 3.69 Å. The real crystal's pattern can be another.", "It is an altermagnet, of d-wave type. No translation or inversion takes one spin's atoms to the other's, but a twofold screw rotation does. So the two spins' bands are split, with a sign that changes across two surfaces through Γ. Of the orders that were searched, the best that isn't an altermagnet lies 3.9 meV per Co higher. That compares the best order of each sort on the structure and k-points of the search's rougher runs, and so leaves out what each gains by relaxing. An order that alternates from cell to cell is no altermagnet. For each of the 7 distinct ways to double the cell, the one that is most like this order was also run, with no atom moved from this order's own relaxed structure. The lowest of those, which alternates across the (010) planes, lies 3.8 meV per Co higher. The energy that is given for the best other order counts the lowest of the doubled cells too.", "The splittings leave out spin–orbit coupling, and are between each band and the same band of the other spin at its k-point. A mean splitting is over a mesh of 1,009 k-points that is skewed to keep off the planes where symmetry allows no splitting. The largest splitting found in the top 1 eV of the filled states is 0.13 eV, between −0.43 and −0.30 eV from the valence top, at a point near k = (0.25, 0.5, 0.25). Bands are paired in order of energy, which understates a splitting where they cross. Here k is in the reciprocal axes of the conventional cell.", "The remaining notes are on the crystal's structure and ground state.", "The crystal lies 14 meV per atom above another structure of this formula, a measured one (COD 2103614) in space group P4_2/mnm."]}, "run_times": {"this_property": ["r²SCAN+U single point with band energies, 2 runs (12 atoms, 256 k-points, bands at 252 k-points, spin-polarised): 21 to 27 s each on 16 vCPUs (AMD EPYC).", "r²SCAN+U single point, 8 runs (spin-polarised): from 13 s (12 atoms, 192 k-points) to 20 s (24 atoms, 96 k-points) on 16 vCPUs (AMD EPYC), summing to 2.3 min.", "Together these used 50 vCPU-minutes."]}}